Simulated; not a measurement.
{"formula": "Sr2Pd3GaAl4", "space_group": "P-4m2", "property": "electric field gradients and quadrupole couplings", "method": {"name": "r²SCAN", "program": "our DFT code", "known_error": "In our tests on 74 crystals, 83 quadrupole couplings of various elements lay typically 10% from the measured ones, and within 25% four times in five, though small ones can be far off."}, "notes": ["The gradients are for atoms at rest. Vzz is the tensor's principal value of largest size. A coupling is the size of eQVzz/h, for the isotope's tabulated quadrupole moment Q (Stone, IAEA, INDC(NDS)-0833, 2021). A site's number counts its element's sites in the structure's order."], "caution": "Some of these results are doubtful; see the notes after them.", "structure": {"cell": {"a": 4.397, "c": 10.492}, "sites": [["Sr", "2g", 0, 0.5, 0.2456], ["Pd", "1a", 0, 0, 0], ["Pd", "2g", 0, 0.5, 0.624], ["Ga", "1b", 0.5, 0.5, 0], ["Al", "1c", 0.5, 0.5, 0.5], ["Al", "1d", 0, 0, 0.5], ["Al", "2g", 0, 0.5, 0.8693]], "relaxed_in": "r²SCAN", "starting_structure": "a calculated one from the Alexandria database"}, "values": {"sites": {"Sr": {"Vzz_1e21_V_per_m2": 2.36, "asymmetry": 0.61, "isotope": "87Sr", "quadrupole_coupling_size_MHz": 17.4, "highest_NQR_line_MHz": 2.81}, "Pd1": {"Vzz_1e21_V_per_m2": 4.31, "asymmetry": 0.0, "isotope": "105Pd", "quadrupole_coupling_size_MHz": 68.8, "highest_NQR_line_MHz": 20.6}, "Pd2": {"Vzz_1e21_V_per_m2": -2.55, "asymmetry": 0.08, "isotope": "105Pd", "quadrupole_coupling_size_MHz": 40.7, "highest_NQR_line_MHz": 12.2}, "Ga": {"Vzz_1e21_V_per_m2": -5.56, "asymmetry": 0.0, "isotope": "69Ga", "quadrupole_coupling_size_MHz": 23.0, "highest_NQR_line_MHz": 11.5}, "Al1": {"Vzz_1e21_V_per_m2": 0.21, "asymmetry": 0.0, "Vzz_axis": "along c", "isotope": "27Al", "quadrupole_coupling_size_MHz": 0.729, "highest_NQR_line_MHz": 0.219}, "Al2": {"Vzz_1e21_V_per_m2": 0.18, "asymmetry": 0.0, "Vzz_axis": "along c", "isotope": "27Al", "quadrupole_coupling_size_MHz": 0.621, "highest_NQR_line_MHz": 0.186}, "Al3": {"Vzz_1e21_V_per_m2": -0.51, "asymmetry": 0.51, "Vzz_axis": "along c (towards a neighbouring Pd)", "isotope": "27Al", "quadrupole_coupling_size_MHz": 1.8, "highest_NQR_line_MHz": 0.515}}}, "ground_state": {"method": "r²SCAN", "program": "our DFT code", "energy_above_hull_meV_per_atom": 68, "magnetic_order": "none"}, "notes_on_the_results": {"notes": ["At Al1, a coarser mesh of k-points changes the gradient by 10%.", "By Löwdin's projections, Al1's p orbital along the axis of Vzz holds 0.72 electrons, and the two across it 0.69 each on average; Al2's p orbital along the axis of Vzz holds 0.71 electrons, and the two across it 0.69 each on average; Al3's p orbital along the axis of Vzz holds 0.72 electrons, and the two across it 0.70 each on average. These counts move charge from anions to cations, so they compare only between sites with like neighbours, and to about 0.03 electron. In our tests an imbalance of under 0.2 electron followed the gradient poorly.", "The gradient at Pd1 and Pd2 is what is left of large parts that cancel. In our repeats of gradients over 0.3 × 10²¹ V/m² that passed our other checks, our DFT code's and VASP's sizes differed by over a quarter at 3 of 36 sites of Pd and 12 of 55 of Pt.", "At Sr, Pd1, Pd2 and Ga, a coarser mesh of k-points may change the gradient by up to a quarter, or by 0.04 × 10²¹ V/m² where it is small."]}, "run_times": {"this_property": ["Our DFT code, r²SCAN single point with electric field gradients, 2 runs (10 atoms): 12 s (968 k-points) and 25 s (1,960 k-points) on 16 vCPUs (AMD EPYC).", "Our DFT code, r²SCAN single point (10 atoms, 432 k-points): 24 s on 4 vCPUs (AMD EPYC).", "Together these used 11 vCPU-minutes."]}}